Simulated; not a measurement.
{"formula": "BaPbNiF6", "space_group": "P3", "property": "refractive index and optical absorption", "method": {"name": "r²SCAN+U by independent particles, moved to HSE06's gap, without excitons, local fields, phonons or spin–orbit coupling", "program": "dft", "known_error": "We have no test on magnets, and in our tests on 54 other crystals with direct gaps over 1.2 eV, it missed the refractive index measured below the gap by 3% on average."}, "notes": ["In a magnet one shift for all transitions is crude, and those within an ion's own shell, which colour many such crystals, are missing. If p, d or f levels of Pb form a band edge, spin–orbit coupling mixes them, which can brighten a weak or forbidden transition, though not one that parity forbids, and can shrink the spread between polarisations.", "Spin–orbit coupling, which is left out, narrows the band gap by an estimated 0.35 eV, and may move the onsets by as much.", "The onsets share the error of HSE06's gap. In our tests on 44 magnetic insulators of 3d metals, HSE06 missed the measured gap, mostly an edge of absorption, by 0.7 eV on average, and was usually too wide.", "Coordinates of k are in the reciprocal axes of the conventional cell.", "The remaining notes are on the crystal's structure and ground state.", "In our tests on five chlorides and bromides, the gap in r²SCAN with a U was up to 1.5 eV too narrow. We have tested no fluoride, whose gap may be several eV too narrow.", "With spin–orbit coupling a gap in r²SCAN+U is usually too narrow, so it needn't be nearer the real one than the gap without.", "r²SCAN+U can choose the wrong magnetic order, or give one to a crystal that really has none."], "caution": "The crystal's structure or ground state is in some doubt; see the notes after the results.", "structure": {"cell": {"a": 5.78, "c": 4.468}, "sites": [["Ba", "1a", 0, 0, 0], ["Pb", "1b", "1/3", "2/3", 0.4827], ["Ni", "1c", "2/3", "1/3", 0.3002], ["F", "3d", 0.0122, 0.4677, 0.071], ["F", "3d", 0.3239, 0.2163, 0.521]], "relaxed_in": "r²SCAN+U (U = 2.4 eV on Ni)", "starting_structure": "a calculated one from the Alexandria database"}, "values": {"refractive_index_at_long_wavelengths": 1.69, "electronic_permittivity": 2.86, "refractive_index_at_589_nm": 1.71, "refractive_index_at_589_nm_by_polarisation": {"across c": 1.72, "along c": 1.69}, "birefringence_at_long_wavelengths": 0.023, "birefringence_at_589_nm": 0.025, "abbe_number": 52, "onset_of_direct_absorption_at_1_per_μm_eV": 6.14, "onset_above_band_gap_eV": 0.07, "onset_of_direct_absorption_at_10_per_μm_eV": 6.82, "direct_absorption_at_589_nm_per_μm": 0, "efficiency_of_an_ideal_solar_cell_0.5_μm_thick_by_direct_absorption_percent": 0.0}, "ground_state": {"method": "r²SCAN+U", "program": "dft", "energy_above_hull_meV_per_atom": 14, "magnetic_order": "ferromagnetic", "kind_of_order_is_decided_in_this_method": false}, "notes_on_the_results": {"notes": ["Every transition is moved up by 1.03 eV, which makes the least direct gap 6.14 eV, as in HSE06. The band gap in HSE06 is 6.07 eV, and without phonons nothing is absorbed between the two.", "The transition across r²SCAN+U's least direct gap, at a point near k = (0.65, −0.34, 0.49), is weak: its Kane energy 2|p|²/m is 0.16 eV, as a mean over polarisations (0.00 across c and 0.48 along c). The first transition at that point whose mean Kane energy is 1 eV or more lies 1.32 eV higher.", "Some polarisation reaches 1 per μm at 6.14 eV, and at 6.26 eV all of them do, a spread of 0.11 eV. By axis, it is first reached at 6.26 eV across c and 6.14 eV along c.", "Up to 13 eV, the mean ε₂, smoothed by 0.1 eV, has a peak of 3.4 at 8.2 eV.", "The remaining notes are on the crystal's structure and ground state.", "The crystal's relaxation began in space group P1 with 9 atoms in the primitive cell, and ended within 0.03 Å of the higher symmetry of space group P3.", "The magnetic order is undecided, since the lowest states are too close to rank with confidence.", "The gap depends on the order: in r²SCAN+U and on the same k-points, another state, with opposed spins and no net moment, has a gap that is 0.14 eV wider."]}, "run_times": {"this_property": ["HSE06 single point with band energies (9 atoms, 60 k-points, bands at 9 k-points, spin-polarised): 54 s on 16 vCPUs (Intel Xeon).", "r²SCAN+U single point with independent-particle optics (9 atoms, 350 k-points, 82 bands, k·p interpolation between the k-points, spin-polarised): 94 s on 16 vCPUs (Intel Xeon).", "r²SCAN+U single point with independent-particle optics (9 atoms, 350 k-points, 1 k-point for the optics, 28 empty bands, spin-polarised): 2.1 min on 16 vCPUs (Intel Xeon).", "Together these used 73 vCPU-minutes."]}}